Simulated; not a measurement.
{"formula": "SrY2Pt9", "space_group": "R-3m", "property": "Bader charges", "method": {"name": "r²SCAN, with Bader's analysis of the density", "program": "our DFT code", "known_error": "In our tests on over 100 crystals, our DFT code's and VASP's mean charges of an element differed by 0.01 e in the median, and by about 0.3 e at most, in perchlorates, where our DFT code's match a calculation with all the electrons."}, "notes": ["Sites are numbered by element in the order of the structure's list, and are given only where an element's atoms differ by 0.05 e or more.", "A Bader charge is not an oxidation state: in a salt it's usually smaller, and in an alloy it also counts how the atoms share the space.", "Our own script averages the atoms' charges, and gives any maximum of the density on a bond between two like atoms of a non-metal or metalloid to those atoms.", "Electrons between the atoms, as in an electride, count as an atom's unless the density has a maximum there.", "The values leave out spin–orbit coupling."], "structure": {"cell": {"a": 5.426, "c": 26.317}, "sites": [["Sr", "3a", 0, 0, 0], ["Y", "6c", 0, 0, 0.14], ["Pt", "3b", 0, 0, 0.5], ["Pt", "6c", 0, 0, 0.3324], ["Pt", "18h", 0.1642, 0.8358, 0.2476]], "relaxed_in": "r²SCAN", "starting_structure": "a calculated one from the Alexandria database"}, "values": {"mean_charges_e": {"Sr": 1.43, "Y": 1.84, "Pt": -0.57}, "charges_of_unlike_sites_e": {"Pt1": -0.67, "Pt2": -0.38, "Pt3": -0.61}, "mean_basin_volumes_Å3": {"Sr": 16.8, "Y": 14.6, "Pt": 19.7}}, "ground_state": {"method": "r²SCAN", "program": "our DFT code", "energy_above_hull_meV_per_atom": 33, "magnetic_order": "none"}, "run_times": {"this_property": ["Our DFT code, r²SCAN single point with Bader charges (12 atoms, 500 k-points): 58 s on 4 vCPUs (Intel Xeon)."]}}